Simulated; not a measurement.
{"formula": "Ba2ScSbO6", "space_group": "Fm-3m", "property": "point defect", "of": {"defect": "N on O's site"}, "method": {"name": "HSE06 supercell at one k-point, with the atoms held where r²SCAN left them after a search in PBEsol, and corrected for its size", "program": "VASP 6.6.1, with our DFT code for the band gap and the permittivities, and pydefect 0.10.1 for the correction"}, "notes": ["Charges from +1 to −1 were calculated, in a supercell of 60 atoms whose images lie 10.1 Å apart. There, at one mean-value k-point, away from Γ, VASP relaxed eight defect structures with PBEsol, and then, with r²SCAN, the best at each charge that the defect held. A relaxation stops, often at its first step in the second functional, once it is predicted to gain under 4 meV more in the first or 8 meV in the second, and that gain is counted. One that runs out of steps may have up to 50 meV left. The size correction (after Kumagai and Oba) uses a static permittivity of 20.", "VASP then ran HSE06 on three of the defect's structures and on the perfect cell, with the atoms held. Those are the states that were stable in r²SCAN or might become so, and the hybrid hasn't tested any other charge. The valence-band top is the perfect cell's highest level, moved by r²SCAN's step from its k-point to the true top, and the gap of 5.3 eV is HSE06's by our DFT code. These values leave out spin–orbit coupling, which hardly changes the ground state's gap.", "Each charge's spin was chosen at a k-point that splits degenerate levels, and in PBEsol unless another came close there, so a higher one may be the true one. Only the nearest neighbours are listed, so longer bonds may be left out.", "The remaining notes are on the crystal's structure and ground state.", "The gap in r²SCAN is typically 20 to 30% too narrow, by our tests."], "caution": "Some of these results are doubtful; see the notes after them.", "values": {"host_band_gap_eV": 5.34, "stable_charges": [1, 0, -1], "transition_levels": [{"charges": "+1/0", "above_valence_band_eV": 1.24, "below_conduction_band_eV": 4.11}, {"charges": "0/-1", "above_valence_band_eV": 2.13, "below_conduction_band_eV": 3.21}]}, "structure": {"cell": {"a": 8.221}, "sites": [["Ba", "8c", 0.25, 0.25, 0.25], ["Sc", "4a", 0, 0, 0], ["Sb", "4b", 0.5, 0.5, 0.5], ["O", "24e", 0.257, 0, 0]], "relaxed_in": "r²SCAN", "starting_structure": "a calculated one from the Materials Cloud three-dimensional crystals database, as copied in the data set Massive Atomic Diversity"}, "ground_state": {"method": "r²SCAN", "program": "our DFT code", "energy_above_hull_meV_per_atom": 0, "magnetic_order": "none"}, "notes_on_the_results": {"notes": ["As the Fermi level rises through the gap, the defect's charge goes from +1 to 0, then −1. (+1/0) lies 1.24 eV above the valence-band top and 4.11 eV below the conduction-band bottom. (0/−1) lies 2.13 eV above the valence-band top and 3.21 eV below the conduction-band bottom.", "Counting from the valence-band top, the study from r²SCAN's energies, in the same gap, has (+1/0) at 1.32 eV; (0/−1) at 2.19 eV.", "At a charge of −1, it has 1 Sb at 1.98 Å, 1 Sc at 2.03 Å and 4 Ba at 2.88 Å, where O had 1 Sb at 2.00 Å, 1 Sc at 2.11 Å and 4 Ba at 2.91 Å. At a charge of 0, with one unpaired electron and 78% of the atoms' spin on one N, it has 1 Sb at 2.04 Å, 1 Sc at 2.17 Å and 4 Ba at 2.94 Å, where O had 1 Sb at 2.00 Å, 1 Sc at 2.11 Å and 4 Ba at 2.91 Å. At a charge of +1, with two unpaired electrons and 75% of the atoms' spin on one N, it has 1 Sb at 2.10 Å, 1 Sc at 2.25 Å and 4 Ba at 2.97 Å, where O had 1 Sb at 2.00 Å, 1 Sc at 2.11 Å and 4 Ba at 2.91 Å.", "HSE06 often makes so wide a gap too narrow, by a few tenths of an eV or, in the widest, by over 2 eV, so levels may lie further from one edge or both than is given, and one just inside the true gap may be missed."], "on_the_method": {"known_error": "Only two deep acceptors' levels were checked, which were 0.06 and 0.13 eV deeper than measured."}}, "run_times": {"this_property": ["Our DFT code, HSE06 single point (10 atoms, 4×4×4 k-mesh): 12 s on 16 vCPUs (Intel Xeon).", "Our DFT code, r²SCAN single point with band energies (10 atoms, 5×5×5 k-mesh, bands at 4 k-points): 8 s on 4 vCPUs (Intel Xeon).", "Our DFT code, r²SCAN DFPT Γ-point phonons, permittivity and Born charges with their ground state (10 atoms, 4×4×4 k-mesh, further k-points of its own for the field's response): 37 s on 4 vCPUs (AMD EPYC).", "pydefect, finite-size charge corrections, 10 runs: 2 to 3 s each on 4 vCPUs, summing to 21 s.", "Its runs, timed or not, include those on the perfect crystal, and the semilocal search for the defect's structures."]}}